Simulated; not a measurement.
{"material": "MoAl₅ on α-Ga₂O₃(0001)", "family": "contacts to zinc oxide and gallium oxide", "design": {"semiconductor": "alpha-Ga2O3", "face": "(0001)", "contact": "MoAl5"}, "name": "MoAl₅ on α-Ga₂O₃(0001)", "semiconductor": "alpha-Ga2O3", "semiconductor_face": "(0001)", "contact": "MoAl5", "contact_structure": "relaxed from COD 1522874", "contact_space_group": "P6_322", "spin": "none, so any magnetic order is left out", "terminating_element": null, "segregated_element": null, "method": "Periodic cells of alternating semiconductor and contact, each with two interfaces and its own orientation of the contact, which takes the strain. The learned potential PET-MAD chose each cell's endings and arrangement. Our DFT code then relaxed all but the semiconductor's middle in r²SCAN (PAW, 480 eV). A barrier joins r²SCAN's Fermi level to the bulk's HSE06 band edges through the electrostatic potential in that middle, with spin–orbit coupling in the valence edge. It and the interface energy are means of the cell's two interfaces. The interface energy is against the bulk semiconductor and the strained contact, whose strain energy is the learned potential's, at the chemical potentials given, which are in the middle of any range that is left free, and against the pure element for any added atoms. That with no reservoir has each cell at the potentials that favour it least, of those that the two crystals allow. A relaxation has settled once its forces are under 0.12 eV/Å and the next step promises under 0.03 eV, or once they are under 0.35 eV/Å and two steps have gained under 0.03 eV.", "check_against_measurements": {"summary": "This method failed its comparison with measurements on such contacts. Against published electron barriers of 28 contacts on ZnO and β-Ga₂O₃, it was 0.57 eV off (root mean square), and 0.28 eV too low on average. The difference between two contacts was 0.75 eV off, which is worse than the 0.25 eV of predicting none, as it makes barriers vary with the metal far more than measured ones do. Compounds and interface energies are unchecked. That comparison came before the search was made to favour stoichiometric faces, and a rerun of most of its cases was still worse than predicting none. The calculated gaps of ZnO and β-Ga₂O₃ are only 2.50 and 4.19 eV, against a measured 3.35 (as quoted in Allen's thesis, University of Canterbury, 2008) and 4.88 (as quoted by Mock et al., Physical Review B 96, 245205, 2017), so hole barriers are probably too low. So these values are this method's, and aren't known to be a real contact's.", "properties": {}}, "notes": ["every interface is clean and at 0 K; the search lets the outer 3 to 4 Å of each crystal mix, which for a reactive metal can take up most or all of the contact, as that may be only 11 Å thick", "the search is short and can miss the lowest arrangement, and the barriers have no image lowering or band bending", "the k-mesh is shifted to leave out the zone's centre, so states at a band's very edge aren't sampled; a negative barrier means that the Fermi level lies in the band, and its size is rough", "VASP supplied the band edges' small steps from the k-mesh to the true extrema, and the spin–orbit shift", "in choosing the cells, any more or less O than a stoichiometric face has was priced at whichever end of the semiconductor's range of chemical potentials favours it least"], "caution": "Some of these results are doubtful; see the notes after them.", "electron_barrier_eV": -0.58, "hole_barrier_eV": 5.2, "hse06_band_gap_eV": 4.62, "interface_energy_J_per_m2": -3.74, "interface_energy_with_no_reservoir_J_per_m2": -0.78, "values_are": "means over the cells", "cells_without_a_result": 0, "barrier_standard_error_eV": 0.43, "barrier_standard_error_is": "from the difference between a cell's two interfaces", "chemical_potentials_against_the_elements_eV": {"Ga": -2.59, "O": -1.72, "Mo": -0.8, "Al": -0.16}, "cells": [{"contact_face": "(10-10)", "contact_strains_percent": [2.3, -2.3], "area_angstrom2": 43.0, "formula": "Al36Ga34Mo6O60", "electron_barrier_eV": -0.69, "hole_barrier_eV": 5.31, "interface_energy_J_per_m2": -3.79, "rough_electron_barriers_at_the_semiconductors_upper_and_lower_faces_from_the_field_in_its_middle_eV": [-1.07, -0.3], "k_mesh": [6, 4, 1], "largest_force_eV_per_angstrom": 0.088, "relaxation_settled": true, "thickest_mixed_layer_angstrom": 2.0, "contact_atoms": 42, "contact_atoms_over_3.6_angstrom_from_the_semiconductors": 24, "structure_from_the_learned_potential": {"lattice_angstrom": [[4.984, 0.0, 0.0], [0.0, 8.633, 0.0], [-1.057, -3.322, 36.383]], "species": ["Mo", "Al", "Al", "Al", "Al", "Al", "O", "Al", "O", "Al", "O", "O", "O", "O", "Al", "Ga", "Ga", "Ga", "O", "O", "O", "O", "O", "O", "Ga", "Ga", "Ga", "Ga", "O", "O", "O", "O", "O", "O", "Ga", "Ga", "Ga", "Ga", "O", "O", "O", "O", "O", "O", "Ga", "Ga", "Ga", "Ga", "O", "O", "O", "O", "O", "O", "Ga", "Ga", "Ga", "Ga", "O", "O", "O", "O", "O", "O", "Ga", "Ga", "Ga", "Ga", "O", "O", "O", "O", "O", "O", "Ga", "Ga", "Ga", "Ga", "O", "O", "O", "O", "O", "O", "Ga", "Ga", "Ga", "Ga", "O", "O", "O", "O", "O", "O", "Ga", "Ga", "Al", "Ga", "O", "O", "O", "O", "O", "O", "Al", "Al", "Al", "Al", "Al", "Al", "Al", "Mo", "Mo", "Al", "Al", "Al", "Al", "Al", "Al", "Al", "Mo", "Al", "Al", "Al", "Al", "Al", "Al", "Mo", "Al", "Al", "Al", "Al", "Mo", "Al", "Al", "Al"], "cartesian_positions_angstrom": [[3.466, 1.848, -14.685], [0.164, 8.098, -14.578], [3.52, 6.032, -14.521], [1.681, 3.85, -14.491], [0.896, 1.592, -13.264], [3.063, 8.589, -13.086], [3.158, 5.314, -12.809], [1.409, 5.88, -12.798], [0.723, 4.225, -12.74], [3.968, 3.659, -12.729], [0.988, 1.242, -11.472], [1.278, 7.006, -11.433], [3.509, -0.002, -11.35], [3.727, 2.932, -11.118], [0.204, 8.301, -10.752], [2.576, 1.544, -10.462], [2.47, 7.061, -9.795], [4.881, 3.001, -9.63], [4.261, 7.317, -9.33], [1.478, 0.011, -9.33], [1.682, 2.755, -9.13], [3.932, 1.439, -8.976], [1.585, 5.704, -8.972], [4.174, 4.518, -8.934], [2.504, 4.341, -8.111], [4.922, 8.629, -8.028], [0.045, 5.725, -7.716], [2.488, 1.505, -7.504], [0.744, 1.329, -6.818], [3.387, -0.006, -6.809], [0.719, 7.318, -6.807], [0.998, 4.299, -6.769], [3.299, 5.675, -6.761], [3.263, 3.021, -6.752], [0.012, 2.903, -5.878], [2.476, 7.169, -5.919], [4.982, -0.024, -5.234], [2.496, 4.334, -5.299], [1.746, 8.51, -4.536], [4.22, 1.56, -4.54], [1.521, 2.869, -4.521], [4.23, 4.187, -4.507], [1.722, 5.896, -4.523], [3.996, 7.189, -4.504], [2.492, 1.439, -3.657], [0.0, 5.755, -3.657], [0.0, 2.878, -3.064], [2.492, 7.194, -3.064], [0.757, 4.445, -2.24], [3.249, 2.75, -2.24], [0.979, 1.439, -2.24], [3.249, 0.128, -2.24], [0.757, 7.066, -2.24], [3.471, 5.755, -2.24], [2.492, 4.316, -1.417], [0.0, 0.0, -1.417], [2.492, 1.439, -0.823], [0.0, 5.755, -0.823], [4.228, 1.311, 0.0], [1.736, 3.006, 0.0], [4.005, 4.316, 0.0], [1.736, 5.627, 0.0], [4.228, 7.322, 0.0], [1.513, 8.633, 0.0], [0.0, 2.878, 0.823], [2.492, 7.194, 0.823], [2.492, 4.316, 1.417], [4.984, 8.633, 1.417], [3.249, 5.884, 2.24], [0.757, 4.188, 2.24], [3.471, 2.878, 2.24], [0.757, 1.567, 2.24], [3.249, 8.505, 2.24], [0.979, 7.194, 2.24], [0.0, 5.755, 3.064], [2.492, 1.439, 3.064], [0.0, 2.878, 3.657], [2.492, 7.194, 3.657], [1.714, 2.764, 4.533], [4.251, 4.445, 4.546], [1.506, 5.772, 4.565], [4.212, 7.075, 4.566], [1.747, 0.115, 4.527], [3.998, 1.456, 4.544], [2.502, 4.322, 5.274], [4.995, 8.647, 5.3], [-0.019, 5.763, 5.918], [2.481, 1.45, 5.89], [0.76, 1.288, 6.713], [3.171, 3.058, 6.76], [3.202, 5.606, 6.783], [0.701, 7.331, 6.853], [3.412, 0.058, 6.86], [0.95, 4.333, 6.904], [4.918, 2.852, 7.371], [2.468, 7.178, 7.516], [2.436, 4.376, 8.111], [4.896, 0.022, 8.191], [4.602, 1.817, 8.936], [4.061, 4.421, 9.011], [1.641, 5.923, 9.036], [3.799, 7.262, 9.058], [2.065, 2.967, 9.249], [1.408, 8.631, 9.418], [4.901, 5.832, 9.676], [3.683, 2.976, 10.125], [1.106, 1.725, 10.169], [2.301, 7.303, 10.379], [3.36, 0.671, 12.035], [1.421, 4.827, 12.04], [4.873, 6.989, 12.069], [4.928, 2.708, 12.322], [2.402, 7.032, 13.269], [0.851, 0.536, 13.307], [3.956, 4.868, 13.344], [2.423, 2.726, 13.405], [4.916, 2.707, 14.921], [1.561, 4.864, 14.783], [3.262, 0.574, 14.767], [4.902, 7.033, 14.799], [2.421, 2.714, 16.287], [2.419, 7.028, 16.19], [4.031, 4.88, 16.252], [0.809, 0.539, 16.251], [1.549, 4.874, 17.604], [3.294, 0.557, 17.595], [4.913, 2.709, 17.664], [4.907, 7.026, 17.618], [2.411, 2.726, 19.041], [4.091, 4.863, 19.059], [0.761, 0.547, 19.05], [2.416, 7.029, 19.008], [4.946, 2.679, 20.475], [4.894, 7.034, 20.39], [1.559, 4.879, 20.524], [3.255, 0.593, 20.435]]}, "structure_relaxed_in_r2scan": {"lattice_angstrom": [[4.984, 0.0, 0.0], [0.0, 8.633, 0.0], [-1.04, -3.364, 36.359]], "species": ["Mo", "Al", "Al", "Al", "Al", "Al", "O", "Al", "O", "Al", "O", "O", "O", "O", "Al", "Ga", "Ga", "Ga", "O", "O", "O", "O", "O", "O", "Ga", "Ga", "Ga", "Ga", "O", "O", "O", "O", "O", "O", "Ga", "Ga", "Ga", "Ga", "O", "O", "O", "O", "O", "O", "Ga", "Ga", "Ga", "Ga", "O", "O", "O", "O", "O", "O", "Ga", "Ga", "Ga", "Ga", "O", "O", "O", "O", "O", "O", "Ga", "Ga", "Ga", "Ga", "O", "O", "O", "O", "O", "O", "Ga", "Ga", "Ga", "Ga", "O", "O", "O", "O", "O", "O", "Ga", "Ga", "Ga", "Ga", "O", "O", "O", "O", "O", "O", "Ga", "Ga", "Al", "Ga", "O", "O", "O", "O", "O", "O", "Al", "Al", "Al", "Al", "Al", "Al", "Al", "Mo", "Mo", "Al", "Al", "Al", "Al", "Al", "Al", "Al", "Mo", "Al", "Al", "Al", "Al", "Al", "Al", "Mo", "Al", "Al", "Al", "Al", "Mo", "Al", "Al", "Al"], "cartesian_positions_angstrom": [[3.459, 1.842, -14.594], [0.131, 8.148, -14.584], [3.505, 6.076, -14.446], [1.624, 3.836, -14.398], [0.908, 1.568, -13.225], [3.039, 8.505, -13.084], [3.153, 5.324, -12.748], [1.397, 5.903, -12.811], [0.715, 4.255, -12.664], [3.97, 3.674, -12.722], [0.942, 1.252, -11.394], [1.233, 6.982, -11.385], [3.475, -0.097, -11.293], [3.708, 2.943, -11.094], [0.198, 8.289, -10.712], [2.591, 1.545, -10.507], [2.479, 7.07, -9.845], [4.905, 2.968, -9.665], [4.258, 7.272, -9.25], [1.475, -0.008, -9.28], [1.696, 2.738, -9.092], [3.943, 1.416, -8.976], [1.623, 5.718, -8.945], [4.208, 4.466, -8.899], [2.52, 4.332, -8.121], [4.924, 8.627, -8.012], [0.056, 5.739, -7.762], [2.482, 1.502, -7.545], [0.752, 1.321, -6.785], [3.391, 0.008, -6.779], [0.717, 7.317, -6.772], [1.009, 4.312, -6.748], [3.315, 5.665, -6.738], [3.256, 3.004, -6.727], [0.015, 2.91, -5.895], [2.478, 7.165, -5.934], [4.984, -0.019, -5.243], [2.498, 4.336, -5.319], [1.741, 8.506, -4.505], [4.228, 1.562, -4.507], [1.517, 2.876, -4.499], [4.229, 4.185, -4.488], [1.73, 5.895, -4.501], [3.997, 7.196, -4.48], [2.492, 1.439, -3.657], [0.0, 5.755, -3.657], [0.0, 2.878, -3.064], [2.492, 7.194, -3.064], [0.757, 4.445, -2.24], [3.249, 2.75, -2.24], [0.979, 1.439, -2.24], [3.249, 0.128, -2.24], [0.757, 7.066, -2.24], [3.471, 5.755, -2.24], [2.492, 4.316, -1.417], [0.0, 0.0, -1.417], [2.492, 1.439, -0.823], [0.0, 5.755, -0.823], [4.228, 1.311, 0.0], [1.736, 3.006, 0.0], [4.005, 4.316, 0.0], [1.736, 5.627, 0.0], [4.228, 7.322, 0.0], [1.513, 8.633, 0.0], [0.0, 2.878, 0.823], [2.492, 7.194, 0.823], [2.492, 4.316, 1.417], [4.984, 8.633, 1.417], [3.249, 5.884, 2.24], [0.757, 4.188, 2.24], [3.471, 2.878, 2.24], [0.757, 1.567, 2.24], [3.249, 8.505, 2.24], [0.979, 7.194, 2.24], [0.0, 5.755, 3.064], [2.492, 1.439, 3.064], [0.0, 2.878, 3.657], [2.492, 7.194, 3.657], [1.721, 2.769, 4.498], [4.246, 4.453, 4.52], [1.498, 5.769, 4.535], [4.216, 7.077, 4.538], [1.739, 0.121, 4.5], [3.991, 1.452, 4.513], [2.499, 4.328, 5.274], [4.99, 8.652, 5.312], [-0.028, 5.774, 5.928], [2.476, 1.454, 5.898], [0.75, 1.31, 6.684], [3.185, 3.065, 6.72], [3.191, 5.621, 6.757], [0.701, 7.346, 6.826], [3.409, 0.049, 6.826], [0.959, 4.329, 6.865], [4.915, 2.87, 7.392], [2.453, 7.183, 7.561], [2.43, 4.383, 8.104], [4.872, 0.016, 8.203], [4.59, 1.811, 8.916], [4.063, 4.418, 8.977], [1.62, 5.906, 8.996], [3.785, 7.257, 9.035], [2.069, 2.937, 9.192], [1.429, 8.629, 9.372], [4.888, 5.829, 9.717], [3.661, 2.988, 10.137], [1.092, 1.727, 10.154], [2.226, 7.274, 10.425], [3.395, 0.645, 12.064], [1.505, 4.773, 12.027], [4.924, 6.936, 12.067], [4.95, 2.692, 12.283], [2.453, 7.019, 13.24], [0.871, 0.524, 13.312], [4.003, 4.837, 13.374], [2.446, 2.703, 13.385], [4.934, 2.685, 14.91], [1.566, 4.839, 14.788], [3.298, 0.552, 14.802], [4.936, 7.022, 14.831], [2.434, 2.692, 16.276], [2.439, 7.013, 16.211], [4.064, 4.87, 16.241], [0.811, 0.522, 16.264], [1.586, 4.861, 17.617], [3.29, 0.545, 17.641], [4.932, 2.698, 17.679], [4.93, 7.011, 17.659], [2.424, 2.71, 19.058], [4.068, 4.842, 19.041], [0.79, 0.543, 19.099], [2.433, 7.037, 19.04], [4.948, 2.675, 20.542], [4.882, 7.027, 20.41], [1.547, 4.886, 20.464], [3.23, 0.583, 20.481]]}}, {"contact_face": "(0001)", "contact_strains_percent": [2.3, 2.3], "area_angstrom2": 43.0, "formula": "Al44Ga35Mo8O61", "electron_barrier_eV": -0.47, "hole_barrier_eV": 5.09, "interface_energy_J_per_m2": -3.69, "rough_electron_barriers_at_the_semiconductors_upper_and_lower_faces_from_the_field_in_its_middle_eV": [-1.24, 0.3], "depth_of_the_deepest_atom_whose_bonding_differs_from_the_bulks_angstrom": 3.7, "k_mesh": [6, 4, 1], "largest_force_eV_per_angstrom": 0.059, "relaxation_settled": true, "thickest_mixed_layer_angstrom": 0.6, "contact_atoms": 52, "contact_atoms_over_3.6_angstrom_from_the_semiconductors": 31, "structure_from_the_learned_potential": {"lattice_angstrom": [[4.984, 0.0, 0.0], [0.0, 8.633, 0.0], [-0.133, -2.852, 40.645]], "species": ["Al", "Mo", "Al", "Mo", "Al", "Al", "Al", "Al", "Al", "Al", "Al", "O", "O", "O", "O", "O", "Ga", "Ga", "Ga", "O", "O", "O", "O", "O", "O", "Ga", "Ga", "Ga", "Ga", "O", "O", "O", "O", "O", "O", "Ga", "Ga", "Ga", "Ga", "O", "O", "O", "O", "O", "O", "Ga", "Ga", "Ga", "Ga", "O", "O", "O", "O", "O", "O", "Ga", "Ga", "Ga", "Ga", "O", "O", "O", "O", "O", "O", "Ga", "Ga", "Ga", "Ga", "O", "O", "O", "O", "O", "O", "Ga", "Ga", "Ga", "Ga", "O", "O", "O", "O", "O", "O", "Ga", "Ga", "Ga", "Ga", "O", "O", "O", "O", "O", "O", "Ga", "Ga", "Ga", "Ga", "O", "O", "O", "O", "O", "O", "Al", "Al", "Al", "Al", "Al", "O", "O", "Al", "Al", "Al", "Al", "Mo", "Mo", "Al", "Al", "Al", "Al", "Al", "Al", "Al", "Al", "Al", "Al", "Mo", "Mo", "Al", "Al", "Al", "Al", "Al", "Al", "Al", "Al", "Al", "Al", "Mo", "Mo", "Al", "Al", "Al", "Al", "Al", "Al"], "cartesian_positions_angstrom": [[-0.001, 2.922, -12.708], [4.897, 5.783, -12.688], [4.995, 8.638, -12.593], [2.497, 1.533, -12.573], [2.428, 4.416, -12.442], [2.417, 7.113, -12.272], [4.488, 4.524, -10.41], [1.852, 2.91, -10.301], [4.38, 7.069, -10.316], [1.779, 0.216, -10.327], [4.115, 1.477, -10.332], [2.616, 7.325, -10.264], [0.084, 2.913, -9.772], [0.084, 0.032, -9.769], [2.597, 1.411, -9.164], [4.758, 5.774, -9.126], [2.479, 4.291, -8.096], [4.958, 5.874, -7.27], [2.486, 1.324, -7.227], [0.938, 4.322, -6.841], [3.187, 5.594, -6.796], [3.25, 2.996, -6.806], [0.73, 1.408, -6.78], [0.858, 7.332, -6.749], [3.445, 8.511, -6.763], [0.008, 2.875, -5.893], [2.478, 7.201, -5.824], [4.984, 0.011, -5.522], [2.502, 4.313, -5.253], [1.705, 8.523, -4.5], [4.209, 1.574, -4.549], [1.524, 2.894, -4.51], [4.251, 4.201, -4.55], [1.73, 5.854, -4.498], [4.021, 7.166, -4.542], [2.492, 1.439, -3.657], [0.0, 5.755, -3.657], [0.0, 2.878, -3.064], [2.492, 7.194, -3.064], [0.757, 4.445, -2.24], [3.249, 2.75, -2.24], [0.979, 1.439, -2.24], [3.249, 0.128, -2.24], [0.757, 7.066, -2.24], [3.471, 5.755, -2.24], [2.492, 4.316, -1.417], [0.0, 0.0, -1.417], [2.492, 1.439, -0.823], [0.0, 5.755, -0.823], [4.228, 1.311, 0.0], [1.736, 3.006, 0.0], [4.005, 4.316, 0.0], [1.736, 5.627, 0.0], [4.228, 7.322, 0.0], [1.513, 8.633, 0.0], [0.0, 2.878, 0.823], [2.492, 7.194, 0.823], [2.492, 4.316, 1.417], [4.984, 8.633, 1.417], [3.249, 5.884, 2.24], [0.757, 4.188, 2.24], [3.471, 2.878, 2.24], [0.757, 1.567, 2.24], [3.249, 8.505, 2.24], [0.979, 7.194, 2.24], [0.0, 5.755, 3.064], [2.492, 1.439, 3.064], [0.0, 2.878, 3.657], [2.492, 7.194, 3.657], [1.722, 2.752, 4.54], [4.237, 4.436, 4.556], [1.518, 5.764, 4.54], [4.217, 7.061, 4.54], [1.746, 0.121, 4.534], [4.013, 1.449, 4.537], [2.489, 4.321, 5.303], [4.988, 8.629, 5.283], [-0.005, 5.761, 5.904], [2.499, 1.436, 5.88], [0.784, 1.302, 6.778], [3.222, 3.005, 6.783], [3.482, 0.013, 6.787], [0.764, 7.294, 6.794], [3.251, 5.636, 6.823], [0.984, 4.345, 6.824], [4.975, 2.877, 7.453], [2.505, 7.208, 7.572], [0.019, 8.605, 8.115], [2.49, 4.339, 8.18], [4.253, 1.578, 8.98], [1.718, 8.452, 9.003], [4.223, 4.225, 9.02], [1.552, 2.869, 9.082], [4.07, 7.223, 9.081], [1.812, 5.852, 9.233], [2.505, 1.383, 9.63], [0.07, 5.719, 9.876], [4.905, 2.889, 10.248], [2.686, 7.219, 10.473], [2.986, 0.469, 11.217], [0.55, 4.243, 11.396], [3.966, 6.136, 11.426], [3.306, 2.957, 11.55], [0.665, 1.731, 11.6], [1.39, 7.273, 11.772], [1.531, 0.339, 12.499], [1.629, 3.158, 12.498], [4.029, 4.535, 12.532], [3.901, 1.46, 12.565], [0.045, 6.81, 12.857], [4.767, 8.575, 13.031], [2.369, 4.644, 13.11], [4.859, 2.953, 14.774], [2.321, 7.28, 14.854], [2.259, 4.527, 14.891], [4.815, 8.656, 14.917], [2.347, 1.487, 14.952], [4.783, 5.791, 15.202], [0.695, 7.25, 17.161], [3.234, 2.99, 17.013], [0.683, 1.555, 17.07], [3.115, 5.89, 17.167], [3.123, 0.071, 17.097], [0.652, 4.327, 17.16], [4.813, 0.094, 19.3], [2.34, 4.374, 19.31], [2.334, 1.534, 19.291], [4.824, 5.83, 19.333], [2.322, 7.276, 19.359], [4.82, 2.939, 19.332], [1.534, 0.084, 21.504], [4.023, 4.39, 21.508], [1.478, 2.92, 21.508], [3.979, 7.24, 21.51], [1.484, 5.861, 21.52], [3.962, 1.542, 21.502], [4.822, 0.077, 23.684], [2.328, 4.398, 23.708], [2.344, 7.266, 23.7], [4.803, 2.965, 23.688], [2.329, 1.508, 23.691], [4.81, 5.83, 23.684], [0.7, 7.207, 25.86], [3.125, 2.94, 25.907], [0.688, 1.563, 25.849], [3.176, 5.81, 25.939], [3.103, 0.105, 25.896], [0.656, 4.389, 25.882]]}, "structure_relaxed_in_r2scan": {"lattice_angstrom": [[4.984, 0.0, 0.0], [0.0, 8.633, 0.0], [-0.16, -2.877, 40.667]], "species": ["Al", "Mo", "Al", "Mo", "Al", "Al", "Al", "Al", "Al", "Al", "Al", "O", "O", "O", "O", "O", "Ga", "Ga", "Ga", "O", "O", "O", "O", "O", "O", "Ga", "Ga", "Ga", "Ga", "O", "O", "O", "O", "O", "O", "Ga", "Ga", "Ga", "Ga", "O", "O", "O", "O", "O", "O", "Ga", "Ga", "Ga", "Ga", "O", "O", "O", "O", "O", "O", "Ga", "Ga", "Ga", "Ga", "O", "O", "O", "O", "O", "O", "Ga", "Ga", "Ga", "Ga", "O", "O", "O", "O", "O", "O", "Ga", "Ga", "Ga", "Ga", "O", "O", "O", "O", "O", "O", "Ga", "Ga", "Ga", "Ga", "O", "O", "O", "O", "O", "O", "Ga", "Ga", "Ga", "Ga", "O", "O", "O", "O", "O", "O", "Al", "Al", "Al", "Al", "Al", "O", "O", "Al", "Al", "Al", "Al", "Mo", "Mo", "Al", "Al", "Al", "Al", "Al", "Al", "Al", "Al", "Al", "Al", "Mo", "Mo", "Al", "Al", "Al", "Al", "Al", "Al", "Al", "Al", "Al", "Al", "Mo", "Mo", "Al", "Al", "Al", "Al", "Al", "Al"], "cartesian_positions_angstrom": [[0.026, 2.925, -12.758], [4.948, 5.805, -12.668], [5.012, 8.632, -12.621], [2.526, 1.556, -12.536], [2.476, 4.422, -12.454], [2.455, 7.122, -12.303], [4.739, 4.578, -10.488], [1.844, 2.828, -10.338], [4.38, 7.09, -10.336], [1.787, 0.201, -10.375], [4.148, 1.488, -10.364], [2.622, 7.316, -10.267], [0.104, 2.941, -9.76], [0.1, 0.043, -9.759], [2.592, 1.421, -9.154], [4.766, 5.776, -9.117], [2.461, 4.299, -8.157], [4.955, 5.864, -7.289], [2.486, 1.336, -7.267], [0.938, 4.327, -6.787], [3.185, 5.604, -6.776], [3.247, 3.001, -6.775], [0.751, 1.4, -6.716], [0.834, 7.311, -6.69], [3.427, 8.538, -6.706], [-0.004, 2.88, -5.886], [2.478, 7.194, -5.819], [4.984, 0.014, -5.514], [2.49, 4.308, -5.293], [1.701, 8.513, -4.464], [4.214, 1.574, -4.513], [1.52, 2.901, -4.474], [4.233, 4.2, -4.519], [1.739, 5.848, -4.466], [4.014, 7.174, -4.506], [2.492, 1.439, -3.657], [0.0, 5.755, -3.657], [0.0, 2.878, -3.064], [2.492, 7.194, -3.064], [0.757, 4.445, -2.24], [3.249, 2.75, -2.24], [0.979, 1.439, -2.24], [3.249, 0.128, -2.24], [0.757, 7.066, -2.24], [3.471, 5.755, -2.24], [2.492, 4.316, -1.417], [0.0, 0.0, -1.417], [2.492, 1.439, -0.823], [0.0, 5.755, -0.823], [4.228, 1.311, 0.0], [1.736, 3.006, 0.0], [4.005, 4.316, 0.0], [1.736, 5.627, 0.0], [4.228, 7.322, 0.0], [1.513, 8.633, 0.0], [0.0, 2.878, 0.823], [2.492, 7.194, 0.823], [2.492, 4.316, 1.417], [4.984, 8.633, 1.417], [3.249, 5.884, 2.24], [0.757, 4.188, 2.24], [3.471, 2.878, 2.24], [0.757, 1.567, 2.24], [3.249, 8.505, 2.24], [0.979, 7.194, 2.24], [0.0, 5.755, 3.064], [2.492, 1.439, 3.064], [0.0, 2.878, 3.657], [2.492, 7.194, 3.657], [1.73, 2.755, 4.508], [4.234, 4.445, 4.522], [1.513, 5.761, 4.509], [4.224, 7.063, 4.509], [1.742, 0.127, 4.502], [4.007, 1.444, 4.504], [2.49, 4.324, 5.314], [4.989, 8.631, 5.294], [-0.006, 5.766, 5.913], [2.5, 1.44, 5.89], [0.772, 1.312, 6.747], [3.232, 3.016, 6.76], [3.484, 0.011, 6.764], [0.767, 7.308, 6.771], [3.244, 5.643, 6.797], [0.988, 4.346, 6.796], [4.981, 2.885, 7.474], [2.504, 7.215, 7.586], [0.013, 8.612, 8.128], [2.494, 4.352, 8.19], [4.236, 1.591, 8.963], [1.722, 8.482, 8.972], [4.23, 4.238, 9.007], [1.536, 2.876, 9.051], [4.066, 7.217, 9.061], [1.8, 5.872, 9.2], [2.491, 1.403, 9.66], [0.083, 5.718, 9.926], [4.881, 2.892, 10.267], [2.693, 7.235, 10.484], [3.001, 0.454, 11.199], [0.545, 4.251, 11.387], [3.942, 6.137, 11.421], [3.308, 2.949, 11.516], [0.674, 1.734, 11.578], [1.321, 7.305, 11.692], [1.528, 0.343, 12.522], [1.639, 3.138, 12.518], [4.028, 4.562, 12.578], [3.88, 1.455, 12.584], [0.048, 6.828, 12.873], [4.772, 8.594, 13.046], [2.362, 4.623, 13.111], [4.843, 2.939, 14.828], [2.316, 7.252, 14.864], [2.296, 4.46, 14.902], [4.803, 8.652, 14.94], [2.339, 1.493, 14.92], [4.802, 5.783, 15.159], [0.687, 7.25, 17.16], [3.211, 2.979, 17.057], [0.666, 1.523, 17.093], [3.11, 5.853, 17.147], [3.134, 0.047, 17.103], [0.669, 4.317, 17.154], [4.816, 0.076, 19.305], [2.34, 4.365, 19.304], [2.328, 1.509, 19.3], [4.82, 5.809, 19.321], [2.326, 7.262, 19.349], [4.816, 2.926, 19.338], [1.529, 0.072, 21.51], [4.022, 4.388, 21.51], [1.493, 2.918, 21.513], [3.994, 7.233, 21.507], [1.484, 5.837, 21.514], [3.972, 1.514, 21.506], [4.822, 0.057, 23.677], [2.335, 4.382, 23.691], [2.347, 7.251, 23.709], [4.804, 2.951, 23.699], [2.332, 1.504, 23.72], [4.818, 5.824, 23.708], [0.697, 7.2, 25.858], [3.131, 2.928, 25.916], [0.69, 1.547, 25.852], [3.17, 5.794, 25.942], [3.1, 0.094, 25.895], [0.653, 4.374, 25.87]]}}], "notes_on_the_results": {"notes": ["in cells 1 and 2 one or more of the contact's atoms have at least four O neighbours, as in their oxide, which the mixed layer's thickness can miss; the barrier is that of this reacted interface", "in cells 1 and 2 the two interfaces together hold much more O than the semiconductor's formula gives, as the search could add and remove atoms; a real contact with less O to draw on could have another barrier", "at electron barriers under 0.27 eV the Fermi level is inside r²SCAN's own conduction band, whose electrons may hold the barrier up", "in 1 of its 2 cells the two crystals have mixed, so the interface isn't abrupt: the barrier there is that of the mixed layer found, and not of the contact's own crystal and face, and the interface energy includes the heat of that reaction, as far as this thin cell and short search let it go", "the search could add or remove atoms at the chemical potentials given, as if from a reservoir, and the interface energy includes what that gained; had the two crystals been their only source, with pure elements left over, the same cells would give −0.78 J/m², or less if those elements reacted in turn"]}, "run_times": ["structure search with the learned potential PET-MAD, 2 runs (136 to 148 atoms): 857 to 977 s each on 16 vCPUs (AMD EPYC).", "r²SCAN relaxation in our DFT code, 2 runs (136 to 148 atoms): 145 to 210 s each on 16 vCPUs (AMD EPYC).", "r²SCAN single point in our DFT code (136 atoms): 1,672 s on 16 vCPUs (Intel Xeon).", "r²SCAN single point in our DFT code (148 atoms): 156 s on 16 vCPUs (AMD EPYC)."]}